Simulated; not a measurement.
{"formula": "SrRuO3", "space_group": "Pnma", "property": "dilute substitutional solute", "of": {"solute": "Sc"}, "method": {"name": "r²SCAN supercell, relaxed in a fixed cell and corrected for its strain", "program": "dft", "known_error": "In pure non-magnetic metals, plain r²SCAN missed 22 measured heats of solution by 0.13 eV on average and up to 0.5, 32 changes of volume by 0.6 Å³ and up to 3.8, with transition metals' the worst, and 18 bindings with a vacancy by 0.07 eV and up to 0.2, and all three heats at saturation were 0.3 to 0.7 eV too high; no compound was checked; no magnet was checked in this functional."}, "notes": ["One atom of Sc took the place of one of Ru or Sr or O in a ferromagnetic supercell of 80 atoms that repeats every 11.1 Å, and the atoms were relaxed in the fixed cell. Each of four unlike sites was calculated.", "No site between the atoms was calculated. Each relaxation kept its starting symmetry, so a lower form with less would have been missed. Zero-point motion and the entropy of vibrations are left out.", "An element's sites are numbered in the order in which the structure lists them.", "The remaining notes are on the crystal's structure and ground state.", "Without a U, r²SCAN can turn an insulating oxide or halide with moments into a metal.", "r²SCAN can give a metal moments that are too large, or that the real one lacks, and can choose the wrong order."], "caution": "The crystal's structure or ground state is in some doubt; see the notes after the results.", "structure": {"cell": {"a": 5.544, "b": 7.846, "c": 5.579}, "sites": [["Sr", "4c", 0.0231, 0.25, 0.4966], ["Ru", "4a", 0, 0, 0], ["O", "4c", 0.4957, 0.25, 0.5564], ["O", "8d", 0.2208, 0.5294, 0.721]], "relaxed_in": "r²SCAN", "starting_structure": "a calculated one from the Materials Project"}, "values": {"replaces": "Ru", "heat_of_solution_from_its_element_eV": -8.55, "chemical_potential_of_the_replaced_atom_for_that_heat_from_its_element_eV": -1.27, "heat_of_solution_at_saturation_eV": -0.05, "change_of_volume_Å3_per_solute_atom": 4.7}, "ground_state": {"method": "r²SCAN", "program": "dft", "energy_above_hull_meV_per_atom": 0, "magnetic_order": "ferromagnetic"}, "notes_on_the_results": {"notes": ["Its heat of solution on Ru is −8.55 eV, counted from hcp Sc (space group P6_3/mmc, ferromagnetic in r²SCAN, unlike the real metal; the moments lower it by about 40 meV per atom), so dissolving it gives off heat. That is for the growth of the host that favours the solute most, with a chemical potential, counted from the element at 0 K, of −1.27 eV for Ru, in equilibrium with solid Sr₅Ru₄O₁₅ (structure by analogy). It would be −5.85 eV on Sr, 1.53 eV on O1 and 1.80 eV on O2, in the growth that favours each. So those differences aren't site preferences. In a growth in which the host is poorest in Ru, the Sc prefers the site of Ru to that of Sr by 2.70 eV. In a growth in which the host is poorest in Sr, the Sc prefers the site of Ru to that of Sr by 2.70 eV. In a growth in which the host is poorest in O, the Sc prefers the site of Ru to that of Sr by 2.65 eV. At saturation the heat on Ru is −0.05 eV, with chemical potentials, counted from the elements at 0 K, of −8.50 eV for Sc and −1.27 eV for Ru, in equilibrium with solid Sr₃ScRu₂O₉ (structure by analogy). That heat depends on how stable solid Sr₃ScRu₂O₉ really is, for which only a predicted structure was used. With little or no cost even then, it may dissolve far beyond the dilute limit, or form a compound that isn't listed.", "Relaxing moves the nearest atoms: 6 O by 0.06 Å outwards on average. By the cell's stress and the host's bulk modulus, each atom of Sc would swell the crystal by 4.7 Å³, or 39% of a mean atom's volume. The Sc has next to no moment. It changes the crystal's net moment by −1.00 μB.", "With the Sc on O1, a check fails. Of the 35 atoms over 5.0 Å away, it moves 1 by more than the 0.5 Å that is allowed. The largest such move is O's 0.67 Å, so the supercell may be too small for it, or the crystal unstable. That bears on no value, but does on any figure above for that site or pair.", "The remaining notes are on the crystal's structure and ground state.", "The ground state leaves out spin–orbit coupling, which is strong on Ru, and can change or remove the moments, and with them the order and any gap."]}, "run_times": {"this_property": ["Choice of a supercell: 3 s on 16 vCPUs (AMD EPYC).", "r²SCAN single point (20 atoms, 576 k-points, spin-polarised): 87 s on 4 vCPUs (Intel Xeon 6975P-C).", "r²SCAN single point, 14 runs (spin-polarised): from 32 s (20 atoms, 576 k-points) to 8.8 min (80 atoms, 144 k-points) on 16 vCPUs (AMD EPYC), summing to 43 min.", "r²SCAN single point (80 atoms, 144 k-points, spin-polarised): 7.7 min on 32 vCPUs (AMD EPYC).", "r²SCAN relaxation in a fixed cell, 8 runs (80 atoms, 16 k-points, spin-polarised): from 75 s (4 steps) to 5.7 min (14 steps) on 16 vCPUs (AMD EPYC), summing to 21 min.", "Together these used 21 vCPU-hours.", "Its runs, timed or not, include those on the perfect crystal, but not any shared ones behind its elements' energies and its competing phases."]}}